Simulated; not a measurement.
{"formula": "Y5Hf3N8", "space_group": "R-3m", "property": "electric field gradients and quadrupole couplings", "method": {"name": "r²SCAN", "program": "dft", "known_error": "In our tests on 74 crystals, 83 quadrupole couplings of various elements lay typically 10% from the measured ones, and within 25% four times in five, though small ones can be far off."}, "notes": ["The gradients are for atoms at rest. Vzz is the tensor's principal value of largest size. A coupling is the size of eQVzz/h, for the isotope's tabulated quadrupole moment Q (Stone, IAEA, INDC(NDS)-0833, 2021). A site's number counts its element's sites in the structure's order.", "Spin–orbit coupling is left out, which can move the gradients at and beside Hf. In our tests it moved some heavy elements' by next to nothing, and Bi's in Bi₂Se₃ by over half."], "caution": "Some of these results are doubtful; see the notes after them.", "values": {"sites": {"Y1": {"Vzz_1e21_V_per_m2": 3.18, "asymmetry": 0.0}, "Y2": {"Vzz_1e21_V_per_m2": -3.94, "asymmetry": 0.0}, "Y3": {"Vzz_1e21_V_per_m2": -2.34, "asymmetry": 0.67}, "Hf": {"Vzz_1e21_V_per_m2": 4.86, "asymmetry": 0.45, "isotope": "177Hf", "quadrupole_coupling_size_MHz": 396, "highest_NQR_line_MHz": 83.2}, "N1": {"Vzz_1e21_V_per_m2": -0.3, "asymmetry": 0.0, "Vzz_axis": "along c", "isotope": "14N", "quadrupole_coupling_size_MHz": 0.15, "highest_NQR_line_MHz": 0.112}, "N2": {"Vzz_1e21_V_per_m2": -1.09, "asymmetry": 0.25, "Vzz_axis": "towards a neighbouring Y", "isotope": "14N", "quadrupole_coupling_size_MHz": 0.539, "highest_NQR_line_MHz": 0.438}}}, "structure": {"cell": {"a": 6.677, "c": 16.497}, "sites": [["Y", "3a", 0, 0, 0], ["Y", "3b", 0, 0, 0.5], ["Y", "9d", 0.5, 0, 0.5], ["Hf", "9e", 0.5, 0, 0], ["N", "6c", 0, 0, 0.2578], ["N", "18h", 0.1606, 0.8394, 0.5895]], "relaxed_in": "r²SCAN", "starting_structure": "a calculated one from the Alexandria database"}, "ground_state": {"method": "r²SCAN", "program": "dft", "energy_above_hull_meV_per_atom": 7, "magnetic_order": "none"}, "notes_on_the_results": {"notes": ["By Löwdin's projections, N1's p orbital along the axis of Vzz holds 1.43 electrons, and the two across it 1.42 each on average; N2's p orbital along the axis of Vzz holds 1.44 electrons, and the two across it 1.42 each on average. These counts move charge from anions to cations, so they compare only between sites with like neighbours, and to about 0.03 electron. In our tests an imbalance of under 0.2 electron followed the gradient poorly.", "At Y1, Y2, Y3 and Hf, a coarser mesh of k-points may change the gradient by up to a quarter, or by 0.04 × 10²¹ V/m² where it is small."]}, "run_times": {"this_property": ["r²SCAN single point with electric field gradients, 2 runs (16 atoms): 7 s (432 k-points) and 12 s (1,024 k-points) on 16 vCPUs (AMD EPYC).", "r²SCAN single point (16 atoms, 432 k-points): 8 s on 16 vCPUs (AMD EPYC).", "Together these used 7.2 vCPU-minutes."]}}